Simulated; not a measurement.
{"formula": "Mn2VSbO6", "space_group": "P2_1/c", "property": "magnetic ordering temperature, exchange couplings and magnons", "method": {"name": "r²SCAN+U (U = 1.7 eV on Mn and 1 eV on V) fit to collinear orders' energies, with a classical Monte Carlo", "program": "The DFT code and UppASD 6.0.2", "known_error": "On oxides and fluorides with a U it was mostly too low, and came within a quarter of the measured ordering temperature for 7 of 9 in our first test but only 1 of 11 in a second, where it gave 0.1 to 2 times the measured one, and it was far too high for a ferromagnetic iodide."}, "notes": ["The couplings are from the energies of collinear orders, with the relaxed crystal held. 24 runs were made, in cells of up to 40 atoms. The k-meshes have 24 to 48 points.", "The magnons are from linear spin-wave theory without anisotropy.", "The Curie–Weiss temperature is much rougher than an ordering temperature, and can have the wrong sign where couplings compete.", "A coupling's neighbours are the number of such pairs that an atom of its first site has, on average.", "With a U the couplings and magnons may still be too strong. Classical spins order too low, which can hide that in the temperature.", "The values leave out spin–orbit coupling.", "The remaining notes are on the crystal's structure and ground state.", "In our tests on oxides, the gap in r²SCAN with a U missed measured ones by 0.5 eV on average, and was about as often too wide as too narrow.", "r²SCAN+U can choose the wrong magnetic order, or give one to a crystal that really has none."], "caution": "Some of these results are doubtful; see the notes after them.", "values": {"neel_temperature_K": 37, "mean_field_temperature_K": 61, "curie_weiss_temperature_K": -99, "model_keeps_the_order": true, "magnon_bandwidth_meV": 17, "fastest_magnon_speed_km_per_s": 2.4, "slowest_magnon_speed_km_per_s": 1.1, "mean_spins_with_what_they_induce_μB": {"Mn": 5.0, "V": 2.0}, "chief_couplings": [{"pair": "Mn–V", "distance_Å": 3.08, "neighbours": 1, "spins": "opposed", "J_meV": -4.7}, {"pair": "Mn–V", "distance_Å": 3.2, "neighbours": 1, "spins": "opposed", "J_meV": -2.77}, {"pair": "Mn–V", "distance_Å": 3.36, "neighbours": 1, "spins": "parallel", "J_meV": -2.86}, {"pair": "Mn–V", "distance_Å": 3.5, "neighbours": 1, "spins": "opposed", "J_meV": -3.37}, {"pair": "Mn–Mn", "distance_Å": 3.82, "neighbours": 1, "spins": "parallel", "J_meV": -0.94}, {"pair": "Mn–Mn", "distance_Å": 3.84, "neighbours": 2, "spins": "opposed", "J_meV": -3.29}, {"pair": "Mn–Mn", "distance_Å": 3.96, "neighbours": 1, "spins": "opposed", "J_meV": -1.38}, {"pair": "Mn–Mn", "distance_Å": 5.1, "neighbours": 2, "spins": "parallel", "J_meV": -1.75}, {"pair": "Mn–Mn", "distance_Å": 5.16, "neighbours": 2, "spins": "opposed", "J_meV": -2.14}]}, "structure": {"cell": {"a": 5.229, "b": 5.378, "c": 9.242, "beta": 123.56}, "sites": [["Mn", "4e", 0.2329, 0.0487, 0.7454], ["V", "2a", 0, 0, 0], ["Sb", "2d", 0.5, 0, 0.5], ["O", "4e", 0.1294, 0.1904, 0.4414], ["O", "4e", 0.2427, 0.6953, 0.4305], ["O", "4e", 0.3783, 0.0601, 0.2566]], "relaxed_in": "r²SCAN+U (U = 1.7 eV on Mn and 1 eV on V)", "starting_structure": "a calculated one from the Open Quantum Materials Database"}, "ground_state": {"method": "r²SCAN+U", "program": "dft", "energy_above_hull_meV_per_atom": 35, "magnetic_order": "antiferromagnetic"}, "notes_on_the_results": {"notes": ["They are fitted to E = −Σ J e·e over pairs of unit vectors, so a positive J favours parallel spins. There are 16 couplings, out to 5.4 Å, which take in those of longer bonds. Of the couplings, 7 are too small to tell from none, and taken as none. The fit misses the energies by 0.47 meV per spin, where those energies span 23 meV per spin. So large a misfit could hide weak couplings that matter, so the results are rough.", "All of one atom's couplings add up to: Mn +15.8, V +16.0 meV. In such a sum each counts as positive where it favours this order. In the model, parallel spins lie 23 meV per spin above this order, with the structure held.", "In the model this order is stable against every small turn, so no spiral, canting or other order lies lower.", "With the same couplings, quantum spins that all had one S would have mean-field and Curie–Weiss temperatures (S + 1)/S times as large as these classical ones. But the model's moments differ in size, and if the real spins do too, no such factor holds."]}, "run_times": {"this_property": ["r²SCAN+U single point, 21 runs (spin-polarised): from 16 s (20 atoms, 48 k-points) to 1.7 min (40 atoms, 24 k-points) on 16 vCPUs, summing to 15 min.", "r²SCAN+U single point, 3 runs (20 atoms, 48 k-points, spin-polarised): 59 to 92 s each on 4 vCPUs (Intel Xeon), summing to 3.8 min.", "UppASD, classical Heisenberg Monte Carlo temperature scan with the model's ground state and spin waves (12 spins and 64 couplings per cell, supercells of some thousands of spins): 22 s on 16 vCPUs (AMD EPYC).", "Together these used 4.3 vCPU-hours."]}}